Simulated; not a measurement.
{"material": "amorphous Hf₉₄Mg₆ oxide", "nominal_atomic_percent": {"Hf": 31.97, "Mg": 2.04, "O": 65.99}, "how_its_cells_were_made": "The learned potential PET-MAD-S 1.6 cooled 6 melts of about 100 atoms (starting temperature 4200 to 4500 K) at 93 to 300 K/ps, with its pressure corrected to DFT's, to 45% of their starting temperature, and then to 300 K in a few ps. VASP, in r²SCAN+rVV10 without spin, then relaxed each glass's atoms and volume at 0 K. Springs kept the hot anions from pairing. So fast a quench leaves more disorder than a real glass has, and the composition may really crystallise or unmix.", "cells": 6, "density": {"method": "The volume that VASP's r²SCAN+rVV10 gave after the learned potential's quench.", "known_error": "It was 4% from the measured density (root mean square) in 45 oxide glasses and dense films.", "g_per_cm3": 9.28}, "thermal_conductivity": {"method": "Calculated by the harmonic theory of Allen and Feldman, in r²SCAN+rVV10 without spin, by our plane-wave PAW DFT code. That relaxed each cell's atoms again at its volume, to 0.003 eV/Å, and found its force constants by perturbation theory, at 500 eV and Γ. They were interpolated to 4×4×4 wavevectors, with the long-ranged forces of the Born charges. A mode's diffusivity sums its couplings to the others by the heat flux, and we gave that sum's delta function a Gaussian's standard deviation of 1.1 to 1.2 meV, which is four spacings of the lower half of the modes. The modes have Bose–Einstein statistics, and the structure is frozen at every temperature. Anharmonicity, the long free paths of sound waves, any electrons' heat and a film's interfaces are left out.", "known_error": "It usually reads low, and it failed its check on films. For about 55 bulk oxide glasses at room temperature, it gave a median 0.8 of the measured value, and 0.65 to 1.1 for eight in ten. About a quarter of those were measured as diffusivities, which we multiplied by our own heat capacities. For 19 oxide and nitride films the median was 0.8 too, but that range was 0.5 to 1.6, and it predicted the changes between one laboratory's films no better than assuming none. In–Zn and In–Ga–Zn oxides read 0.45 to 0.75, and no oxide of Hf or Zr could be checked. Other temperatures are nearly unchecked, and the cold values can be much lower still, as Si₃N₄'s was at 100 K.", "numerical_tests": "In tests on three to fourteen oxide cells each, other k-points, a higher cutoff or HSE06 moved the value at 300 K by under 2%. Twice the atoms moved Al₂O₃'s by 2%, and SiO₂'s by −1 ± 8%. VASP's force constants, with our own sum, agreed within 3% in two cells.", "cautions": ["Some of these results are doubtful; see the notes after them."], "at_300_k_w_per_m_k": 0.841, "its_standard_error_over_the_cells": 0.02, "by_cell_at_300_k_w_per_m_k": {"1": 0.884, "2": 0.862, "3": 0.77, "4": 0.851, "5": 0.86, "6": 0.817}, "thermal_diffusivity_at_300_k_mm2_per_s": 0.327, "by_temperature_w_per_m_k": {"100 K": 0.411, "150 K": 0.569, "200 K": 0.689, "250 K": 0.778, "300 K": 0.841, "400 K": 0.92, "500 K": 0.964, "600 K": 0.991}, "notes_on_the_results": {"cautions": ["In cell 6, the Bragg reflections are near or over our limit for a glass, so there may be some crystalline order."]}}, "minimum_thermal_conductivity": {"method": "Cahill and Pohl's formula, for comparison, with the speeds of sound from Voigt's averages of VASP's r²SCAN+rVV10 elastic constants. For those a learned potential proposed how the ions follow a strain.", "known_error": "For about 75 oxides and nitrides, the value at 300 K was a median 1.0 times the measured one, and 0.7 to 1.6 for eight in ten. Such cells' Young's moduli average about a fifth under the measured ones, so the speeds are probably a tenth low.", "longitudinal_and_transverse_speeds_km_per_s": [4.9, 2.5], "at_300_k_w_per_m_k": 0.93, "at_high_temperature_w_per_m_k": 1.0}, "thermodynamics": {"method": "Our harmonic sums over the same r²SCAN+rVV10 modes of our DFT code, at constant volume.", "known_error": "They weren't checked against measurements. They leave out anharmonicity, expansion, the glass transition and the configurational entropy.", "heat_capacity_j_per_g_k": {"100 K": 0.116, "150 K": 0.173, "200 K": 0.218, "250 K": 0.252, "300 K": 0.277, "400 K": 0.309, "500 K": 0.327, "600 K": 0.338}, "vibrational_entropy_at_300_k_j_per_k_and_mole_of_atoms": 20.2, "zero_point_energy_mev_per_atom": 67.7}, "vibrations": {"method": "Our sums over the same harmonic r²SCAN+rVV10 modes and Allen–Feldman diffusivities of our DFT code, with the cells pooled. A participation ratio is 1 where all atoms share a mode's energy equally.", "known_error": "They weren't checked against measurements. In four cells of various glasses, VASP's wavenumbers agreed within about 5 cm⁻¹ (root mean square). So small a cell describes the lowest band poorly, and overstates a localised mode's participation ratio.", "columns": ["per cent of the modes", "their mean diffusivity in mm²/s", "per cent of the conductivity at 300 K", "their mean participation ratio at Γ", "per cent of the infrared intensity at Γ, by the Born charges of every cell"], "by_wavenumber_per_cm": {"0 to 50": [1.8, 0.786, 5.6, 0.18, 0.1], "50 to 100": [8.4, 0.445, 15.0, 0.23, 0.8], "100 to 150": [10.1, 0.393, 15.6, 0.26, 1.3], "150 to 200": [9.1, 0.331, 11.5, 0.31, 3.3], "200 to 250": [7.6, 0.243, 6.8, 0.34, 6.7], "250 to 300": [6.7, 0.258, 6.0, 0.34, 11.9], "300 to 350": [6.6, 0.289, 6.3, 0.32, 15.4], "350 to 400": [6.9, 0.302, 6.5, 0.32, 14.4], "400 to 450": [7.0, 0.321, 6.5, 0.34, 12.5], "450 to 500": [7.1, 0.31, 5.9, 0.33, 9.8], "500 to 550": [6.8, 0.277, 4.6, 0.3, 7.7], "550 to 600": [6.0, 0.267, 3.6, 0.28, 6.3], "600 to 650": [4.3, 0.26, 2.3, 0.26, 3.5], "650 to 700": [3.4, 0.255, 1.5, 0.28, 2.1], "700 to 750": [3.5, 0.252, 1.4, 0.23, 1.6], "750 to 800": [2.9, 0.183, 0.8, 0.17, 1.7], "800 to 850": [1.5, 0.071, 0.1, 0.09, 0.7], "850 to 900": [0.3, 0.027, 0.0, 0.03, 0.3]}}, "dielectric_response": {"method": "Perturbation theory in r²SCAN+rVV10 by our DFT code, on a shifted 2×2×2 mesh, with the ions' part from the harmonic modes at Γ. One soft mode can dominate that part in a cell, so these are medians over every cell.", "known_error": "These weren't themselves checked against measurements. In 356 oxide cells both constants were a median 2% above those of a method in VASP, whose static constant erred by about 25% against measured oxides. That one was 1.6 to 1.8 times too high for five of nine films with much La or Zr, and only 0.4 to 0.6 of the four highest measured constants, those of Nb₂O₅, SrTa₂O₆, LaLuO₃ and a bismuth borate.", "electronic_dielectric_constant": 4.37, "static_dielectric_constant": 19.9, "mean_born_charges_e": {"Hf": 5.0, "Mg": 2.19, "O": -2.49}}, "notes_on_the_results": {"remarks": ["1 of the 6 melts showed Bragg peaks at first, and ended amorphous only when cooled again, faster."]}, "run_times": ["r²SCAN+rVV10 relaxation, perturbation theory with a field and Allen–Feldman sums in our DFT code, 6 runs (100 atoms): 623 to 865 s each on 16 vCPUs (AMD EPYC)."]}